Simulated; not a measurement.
{"formula": "YTa3O9", "space_group": "P1", "property": "Bader charges", "method": {"name": "r²SCAN, with Bader's analysis of the density", "program": "our DFT code", "known_error": "In our tests on over 100 crystals, our DFT code's and VASP's mean charges of an element differed by 0.01 e in the median, and by about 0.3 e at most, in perchlorates, where our DFT code's match a calculation with all the electrons."}, "notes": ["Sites are numbered by element in the order of the structure's list, and are given only where an element's atoms differ by 0.05 e or more.", "A Bader charge is not an oxidation state: in a salt it's usually smaller, and in an alloy it also counts how the atoms share the space.", "Our own script averages the atoms' charges, and gives any maximum of the density on a bond between two like atoms of a non-metal or metalloid to those atoms.", "The values leave out spin–orbit coupling.", "The remaining notes are on the crystal's structure and ground state.", "In a wide-gap oxide of Ti, V, Nb, Ta, Mo or W, the gap in r²SCAN is typically 0 to 15% below the measured edge of absorption, by our tests."], "caution": "The crystal's structure or ground state is in some doubt; see the notes after the results.", "values": {"mean_charges_e": {"Y": 2.27, "Ta": 3.07, "O": -1.27}, "charges_of_unlike_sites_e": {"O1": -1.21, "O2": -1.36, "O3": -1.29, "O4": -1.29, "O5": -1.36, "O6": -1.27, "O7": -1.21, "O8": -1.26, "O9": -1.2, "O10": -1.29, "O11": -1.38, "O12": -1.2, "O13": -1.2, "O14": -1.29, "O15": -1.35, "O16": -1.26, "O17": -1.25, "O18": -1.29}, "mean_basin_volumes_Å3": {"Y": 12.2, "Ta": 9.2, "O": 14.7}}, "structure": {"cell": {"a": 5.415, "b": 8.718, "c": 8.772, "alpha": 66.35, "beta": 72.02, "gamma": 72.33}, "sites": [["Y", "1a", 0, 0, 0], ["Y", "1a", 0.3315, 0.3256, 0.0008], ["Ta", "1a", 0.0809, 0.6015, 0.2539], ["Ta", "1a", 0.2448, 0.77, 0.7521], ["Ta", "1a", 0.4, 0.9308, 0.2701], ["Ta", "1a", 0.5833, 0.1103, 0.737], ["Ta", "1a", 0.7252, 0.2799, 0.2524], ["Ta", "1a", 0.8971, 0.452, 0.741], ["O", "1a", 0.011, 0.5223, 0.5004], ["O", "1a", 0.0637, 0.1196, 0.1872], ["O", "1a", 0.1182, 0.5656, 0.7926], ["O", "1a", 0.1219, 0.7132, 0.0014], ["O", "1a", 0.1896, 0.2438, 0.8113], ["O", "1a", 0.2336, 0.8036, 0.2113], ["O", "1a", 0.2676, 0.8567, 0.5075], ["O", "1a", 0.3841, 0.9445, 0.7834], ["O", "1a", 0.4327, 0.4721, 0.2425], ["O", "1a", 0.4975, 0.1366, 0.2618], ["O", "1a", 0.5501, 0.0528, 0.0021], ["O", "1a", 0.5971, 0.6412, 0.7435], ["O", "1a", 0.6628, 0.1905, 0.4962], ["O", "1a", 0.6677, 0.3165, 0.741], ["O", "1a", 0.7405, 0.3536, 0.999], ["O", "1a", 0.7431, 0.7902, 0.2576], ["O", "1a", 0.9167, 0.9646, 0.7592], ["O", "1a", 0.9763, 0.425, 0.2169]], "relaxed_in": "r²SCAN", "starting_structure": "a calculated one from the Alexandria database"}, "ground_state": {"method": "r²SCAN", "program": "our DFT code", "energy_above_hull_meV_per_atom": 46, "magnetic_order": "none"}, "notes_on_the_results": {"notes": ["The basins leave out 2% of the cell, where the density is under 0.001 electrons per bohr³.", "The remaining notes are on the crystal's structure and ground state.", "Another structure of this formula, one from the Materials Project in space group P2_1/m, lies 45 meV per atom below the crystal."]}, "run_times": {"this_property": ["Our DFT code, r²SCAN single point with Bader charges (26 atoms, 120 k-points): 37 s on 16 vCPUs (AMD EPYC)."]}}